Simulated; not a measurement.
{"formula": "Cs2FeF5", "space_group": "P4/mmm", "property": "band gap", "method": {"name": "HSE06, without phonons or spin–orbit coupling", "program": "dft", "known_error": "In our tests on 44 magnetic insulators of 3d metals, HSE06 missed the measured gap, mostly an edge of absorption, by 0.7 eV on average, and was usually too wide."}, "notes": ["Whether the gap is direct is judged in the zone of the magnetic cell, which is twice as large as the crystal's primitive cell and folds its bands.", "Excitations within a partly filled d shell can absorb light far below this gap.", "The remaining notes are on the crystal's structure and ground state.", "r²SCAN+U can choose the wrong magnetic order, or give one to a crystal that really has none."], "values": {"band_gap_eV": 4.9, "gap_type": "indirect, but nearly direct", "least_direct_gap_eV": 4.92, "sizes_of_the_largest_moments_within_atomic_spheres_μB": {"Fe": 4.09, "F": 0.1}}, "structure": {"cell": {"a": 6.595, "c": 4.028}, "sites": [["Cs", "2e", 0, 0.5, 0.5], ["Fe", "1a", 0, 0, 0], ["F", "1b", 0, 0, 0.5], ["F", "4j", 0.2058, 0.2058, 0]], "relaxed_in": "r²SCAN+U (U = 2.5 eV on Fe)", "starting_structure": "a calculated one from the Open Quantum Materials Database"}, "ground_state": {"method": "r²SCAN+U", "program": "dft", "energy_above_hull_meV_per_atom": 0, "band_gap_eV": 3.56, "magnetic_order": "antiferromagnetic"}, "run_times": {"this_property": ["HSE06 single point with band energies (16 atoms, 3×3×3 k-mesh, bands at 6 k-points, spin-polarised): 75 s on 16 vCPUs (Intel Xeon)."]}}